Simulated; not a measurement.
{"formula": "Fe3Pt", "space_group": "Pm-3m", "property": "magnetic moments under pressure", "method": {"name": "r²SCAN, from cells of slightly less and more volume with the shape and atoms relaxed, at 0 K", "program": "dft", "known_error": "In our tests of r²SCAN on three strongly magnetic metals, the net moment's fall with pressure was within 12% of the measured one in two of them, but three times too small in YFe₂, and in 29 crystals whose d ln m/d ln V was 1 or more, another meta-GGA found no magnetic order in half, and typically differed by a factor of two in the rest."}, "notes": ["The values leave out spin–orbit coupling.", "The remaining notes are on the crystal's structure and ground state.", "A real form can lie above another if it is made at high pressure or temperature. DFT can also misrank two forms, as r²SCAN puts rutile above anatase, and hcp Co above bcc.", "r²SCAN puts the magnetic metals Cr, Fe and Co too low in energy beside many of their compounds, so one that has been made can seem unstable, most of all where that element is among its competing phases.", "r²SCAN can give a metal moments that are too large, or that the real one lacks, and can choose the wrong order."], "caution": "Some of these results are doubtful; see the notes after them.", "values": {"log_moment_slope_with_log_volume": 0.41, "hydrostatic_bulk_modulus_GPa": 190}, "structure": {"cell": {"a": 3.746}, "sites": [["Fe", "3c", 0, 0.5, 0.5], ["Pt", "1a", 0, 0, 0]], "relaxed_in": "r²SCAN", "starting_structure": "a measured one from the Crystallography Open Database"}, "ground_state": {"method": "r²SCAN", "program": "dft", "energy_above_hull_meV_per_atom": 52, "magnetic_order": "ferromagnetic"}, "notes_on_the_results": {"notes": ["With 2% less and more volume (steps of 0.02 in ln V), and the shape and atoms relaxed, in the same magnetic order, the pressure changes by +3.97 and −3.62 GPa, which is a bulk modulus of 190 GPa.", "The integral of the spin density's size, which is 2.55 μB per atom, changes by −0.83% when squeezed and by +0.81% when stretched, so d ln m/d ln V is 0.41. The net moment changes by −0.059 and +0.059 μB per formula unit.", "Its elastic constants didn't settle whether the structure is mechanically stable, and these results are for it with its symmetry kept.", "The remaining notes are on the crystal's structure and ground state.", "The crystal lies 52 meV per atom above another structure of this formula, one from Alexandria in space group Pm-3n."]}, "run_times": {"this_property": ["r²SCAN relaxation in a fixed cell, 3 runs (4 atoms, 4,000 k-points, spin-polarised, 1 step): 19 to 37 s each on 16 vCPUs, summing to 80 s."]}}